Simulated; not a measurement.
{"formula": "KLi3PbO4", "space_group": "P-1", "property": "refractive index and optical absorption", "method": {"name": "r²SCAN by independent particles, moved to HSE06's gap, without excitons, local fields, phonons or spin–orbit coupling", "program": "dft", "known_error": "In our tests on 54 crystals with direct gaps over 1.2 eV, it missed the refractive index measured below the gap by 3% on average, while Abbe numbers were about a quarter too high, and absorption near the edge was often only half the measured."}, "notes": ["If p, d or f levels of Pb form a band edge, spin–orbit coupling mixes them, which can brighten a weak or forbidden transition, though not one that parity forbids, and can shrink the spread between polarisations.", "The onsets share the error of HSE06's gap. In our tests on 150 semiconductors to which it gave 1 to 4 eV, HSE06 missed the measured gap by 0.3 eV on average, and was up to about 1 eV too narrow in ionic ones.", "The remaining notes are on the crystal's structure and ground state.", "The gap in r²SCAN is typically 20 to 30% too narrow, by our tests."], "values": {"refractive_index_at_long_wavelengths": 1.9, "electronic_permittivity": 3.6, "refractive_index_at_589_nm": 1.97, "refractive_index_at_589_nm_by_polarisation": {"at 26° from c": 1.93, "at 11° from b": 1.96, "at 34° from a": 2.03}, "birefringence_at_long_wavelengths": 0.088, "birefringence_at_589_nm": 0.098, "abbe_number": 14, "onset_of_direct_absorption_at_1_per_μm_eV": 3.16, "onset_above_band_gap_eV": 0.16, "onset_of_direct_absorption_at_10_per_μm_eV": 3.63, "direct_absorption_at_589_nm_per_μm": 0, "efficiency_of_an_ideal_solar_cell_0.5_μm_thick_by_direct_absorption_percent": 3.0}, "structure": {"cell": {"a": 5.934, "b": 5.919, "c": 6.942, "alpha": 71.9, "beta": 73.08, "gamma": 88.25}, "sites": [["K", "2i", 0.011, 0.4888, 0.25], ["Li", "2i", 0.1279, 0.0514, 0.0927], ["Li", "2i", 0.1644, 0.0661, 0.5531], ["Li", "2i", 0.4607, 0.6834, 0.8452], ["Pb", "2i", 0.4936, 0.2435, 0.7037], ["O", "2i", 0.1719, 0.8807, 0.3657], ["O", "2i", 0.2328, 0.9397, 0.8327], ["O", "2i", 0.3281, 0.3446, 0.9702], ["O", "2i", 0.3615, 0.3622, 0.4353]], "relaxed_in": "r²SCAN", "starting_structure": "a measured one from the Crystallography Open Database"}, "ground_state": {"method": "r²SCAN", "program": "dft", "energy_above_hull_meV_per_atom": 0, "magnetic_order": "none"}, "notes_on_the_results": {"notes": ["Every transition is moved up by 0.99 eV, which makes the least direct gap 3.09 eV, as in HSE06. The band gap in HSE06 is 3.00 eV, and without phonons nothing is absorbed between the two.", "The transition across r²SCAN's least direct gap, at Γ, is weak: its Kane energy 2|p|²/m is 0.59 eV, as a mean over polarisations. The first transition at that point whose mean Kane energy is 1 eV or more lies 0.27 eV higher.", "Some polarisation reaches 1 per μm at 3.10 eV, and at 3.34 eV all of them do, a spread of 0.24 eV. The first polarisation lies at 38° from b and the last at 48° from a, 88° apart.", "Up to 10 eV, the mean ε₂, smoothed, has peaks of 3.2 at 4.7 eV, 2.2 at 6.9 eV, 2.6 at 7.7 eV and 3.0 at 9.3 eV.", "Sunlight (AM1.5G) offers 1.9 mA/cm² above the band gap of 3.00 eV, of which a film 500 nm thick on a mirror, with no reflection at its front, absorbs 1.2 by direct transitions. With only the radiative loss of a perfect absorber with that gap, a film's efficiency would be 3.0%."]}, "run_times": {"this_property": ["HSE06 single point with band energies (18 atoms, 48 k-points, bands at 5 k-points): 27 s on 16 vCPUs (AMD EPYC).", "r²SCAN single point with independent-particle optics, 2 runs (18 atoms, 84 k-points): 10 s (1 k-point for the optics, 26 empty bands) and 2.4 min (50 empty bands) on 16 vCPUs (AMD EPYC).", "Together these used 48 vCPU-minutes."]}}